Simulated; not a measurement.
{"formula": "Zr6O2N", "space_group": "Pnnm", "property": "surface energy and work function", "of": {"face": "(0 0 1)", "termination": "Zr2O, with Zr2N at 1.62 Å beneath it as cut"}, "method": {"name": "r²SCAN on a slab", "program": "dft", "known_error": "In our r²SCAN tests, work functions were 0.2 eV too low on average and up to 0.7 (37 faces of 16 crystals), and five elements' mean surface energies within 21% of measurement; compounds' are untested."}, "notes": ["The surface stress is rough: in our test on one face of a metal, it went from 0.8 to 1.9 N/m with the mesh and the thickness.", "The cut breaks 40.8 Zr–Zr (3.22 to 3.26 Å) and 13.6 Zr–O (2.31 Å) bonds per nm², for the two new faces together.", "The slab is bare and stoichiometric. A learned potential (PET-OMat) chose its cut and starting positions, from which r²SCAN relaxed it. A reconstruction may have been missed, and no other thickness was tried."], "values": {"surface_energy_J_per_m2": 1.82, "work_function_eV": 2.94, "tensile_surface_stress_averaged_over_directions_N_per_m": 1.5, "outer_atoms_move_out_from_slab_middle_A": {"O": -0.25, "Zr": -0.08}}, "structure": {"cell": {"a": 5.187, "b": 5.664, "c": 9.808}, "sites": [["Zr", "4g", 0.2556, 0.1751, 0], ["Zr", "8h", 0.2484, 0.6602, 0.168], ["O", "4e", 0, 0, 0.161], ["N", "2c", 0, 0.5, 0]], "relaxed_in": "r²SCAN", "starting_structure": "a calculated one from the Alexandria database", "slab": {"atoms": 36, "thickness_A": 19.6, "surface_cell": {"a": 5.19, "b": 5.66, "gamma": 90.0}}}, "ground_state": {"method": "r²SCAN", "program": "dft", "energy_above_hull_meV_per_atom": 20, "magnetic_order": "none"}, "run_times": {"this_property": ["The learned potential PET-OMat, first guess at the structure, which DFT may not use (18 atoms): 10 s on 4 vCPUs (AMD EPYC).", "The learned potential PET-OMat, screening and relaxations of candidate slabs, 3 runs (at most 112 atoms): from 59 s (1 face) to 6.8 min (15 faces) on 16 vCPUs (AMD EPYC), summing to 9.2 min.", "r²SCAN relaxation in a fixed cell (54 atoms, 28 k-points, cell with vacuum, 6 steps): 5 s on one H100 GPU.", "r²SCAN relaxation in a fixed cell (36 atoms, 49 k-points, cell with vacuum, 5 steps): 2.5 min on 4 vCPUs (Intel Xeon Platinum 8259CL).", "r²SCAN single point, 2 runs: 80 s (18 atoms, 770 k-points) and 2.0 min (54 atoms, 55 k-points, cell with vacuum) on 4 vCPUs (AMD EPYC).", "r²SCAN single point, 2 runs: 26 s (18 atoms, 770 k-points) and 40 s (36 atoms, 110 k-points, cell with vacuum) on 16 vCPUs (AMD EPYC).", "r²SCAN relaxation in a fixed cell (36 atoms, 28 k-points, cell with vacuum, 7 steps): 56 s on 16 vCPUs (AMD EPYC).", "r²SCAN single point, 2 runs: 28 s (18 atoms, 792 k-points) and 68 s (36 atoms, 66 k-points, cell with vacuum) on 16 vCPUs (AMD EPYC).", "Together these used 3.8 vCPU-hours and 5 s of an H100.", "These runs were for 3 cuts of its faces together."]}}